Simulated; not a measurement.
{"formula": "Nb2Ir2InSb", "space_group": "I-42d", "property": "large polarons", "method": {"name": "r²SCAN, by Fröhlich's model and Feynman's solution of it, from the band masses, the Born charges and the vibrations at Γ", "program": "dft", "known_error": "In our tests on six simple semiconductors and halides, the electrons' coupling lay within 20% of the value that follows from measurements in five (listed by Devreese, arXiv:cond-mat/0004497) and was half of it in CuCl (whose measured phonon we took from memory), and holes, edges of d or f bands and compounds of Pb, Bi or Po weren't tested."}, "notes": ["Spin–orbit coupling is left out. Where an edge is made of the levels of Ir or In or Sb, other than s levels, it can change that carrier's mass severalfold, and the other values change with the mass.", "Masses are in electron masses, at the polar phonons' energy from each band edge, and α is the Fröhlich coupling. The model leaves out short-range forces, which can trap a carrier whatever its α.", "Here k is in the reciprocal vectors of the cell that is given.", "The remaining notes are on the crystal's structure and ground state.", "In an intermetallic compound, boride, carbide or silicide of a transition metal, the gap in r²SCAN can be too wide as well as too narrow."], "caution": "Some of these results are doubtful; see the notes after them.", "values": {"electron_frohlich_coupling": null, "electron_polaron_binding_meV": null, "electron_polaron_mass_m_e": null, "hole_frohlich_coupling": 0.22, "hole_polaron_binding_meV": 6.4, "hole_polaron_mass_m_e": 0.37, "mean_longitudinal_polar_phonon_meV": 29}, "structure": {"cell": {"a": 6.198, "c": 12.418}, "sites": [["Nb", "8c", 0, 0, 0.2465], ["Ir", "8d", 0.2589, 0.25, 0.125], ["In", "4a", 0, 0, 0], ["Sb", "4b", 0, 0, 0.5]], "relaxed_in": "r²SCAN", "starting_structure": "a calculated one from the Open Quantum Materials Database"}, "ground_state": {"method": "r²SCAN", "program": "dft", "energy_above_hull_meV_per_atom": 0, "magnetic_order": "none"}, "notes_on_the_results": {"notes": ["ε∞ is 20.38 and ε₀ is 30.7, and 1/ε∞ − 1/ε₀, as a mean over directions, is 0.0165. The longitudinal polar modes that screen most lie at about 29 meV.", "Electrons, at Γ: the conductivity mass is 0.29, and α uses ⟨√m⟩² = 0.32. Summed over the polar modes, α is 0.20, and with a mean phonon of 29 meV the length √(ħ/2mω) is 20.3 Å. The polaron is bound by 5.9 meV, and its mass is 0.30. By direction and band, the masses run from about 0.22 to 0.75 or more, so one mass stands for them only roughly. None of these numbers for the electrons counts as a value, since in r²SCAN another valley at a point near k = (0, 0, 0.99), or a flat stretch of the band, lies within 0.05 eV of their edge, and the model leaves that out.", "Holes, at Γ: the conductivity mass is 0.36, and α uses ⟨√m⟩² = 0.38, over 2 bands. Summed over the polar modes, α is 0.22, and with a mean phonon of 29 meV the length √(ħ/2mω) is 18.6 Å. The polaron is bound by 6.4 meV, and its mass is 0.37. With the band's anisotropy, the coupling is taken to add to the polaron's mass as α = 0.24 would in a round band. By direction and band, the masses run from about 0.19 to 1.0 or more, so one mass stands for them only roughly.", "With so narrow a calculated gap, ε∞ and a light band's mass can be far off, and the polarons' values with them."]}, "run_times": {"this_property": ["r²SCAN DFPT Γ-point phonons, permittivity and Born charges with their ground state (12 atoms, 144 k-points, further k-points of its own for the field's response): 1.7 min on 16 vCPUs (AMD EPYC).", "r²SCAN single point with band energies, 3 runs (12 atoms, 5×5×5 k-mesh): from 8 s (bands at 3 k-points) to 20 s (bands at 49 k-points) on 4 vCPUs (AMD EPYC), summing to 36 s.", "Together these used 30 vCPU-minutes."]}}